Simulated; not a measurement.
{"formula": "Zn4Ga", "space_group": "R-3m", "property": "plasma frequency and Fermi velocity", "method": {"name": "r²SCAN", "program": "The DFT code and BoltzTraP2 26.3.1", "known_error": "In our tests on 28 metals, its plasma frequencies missed the measured ones by 13% in the median and were mostly too high, most of all in the magnets Fe and FeSn, at 1.7 and 2.6 times the measured."}, "notes": ["BoltzTraP2 interpolated the bands from 6860 irreducible k-points. The sums over the Fermi surface are at 300 K, without spin–orbit coupling. The plasma frequency is Drude's, unscreened. All electrons are taken to have one mean free path λ, which isn't calculated. Correlations that make electrons heavier are left out."], "structure": {"cell": {"a": 2.876, "c": 31.519}, "sites": [["Zn", "6c", 0, 0, 0.1995], ["Zn", "6c", 0, 0, 0.4018], ["Ga", "3a", 0, 0, 0]], "relaxed_in": "r²SCAN", "starting_structure": "a calculated one from the Alexandria database"}, "values": {"plasma_frequency_eV": 10.4, "rms_fermi_velocity_1e5_m_per_s": 15.0, "resistivity_times_mean_free_path_1e-16_ohm_m2": 7.11, "lowest_plasma_frequency_eV": 8.8, "highest_plasma_frequency_eV": 11.12, "resistivity_times_mean_free_path_along_best_axis_1e-16_ohm_m2": 6.44, "resistivity_times_mean_free_path_along_worst_axis_1e-16_ohm_m2": 9.0}, "ground_state": {"method": "r²SCAN", "program": "dft", "energy_above_hull_meV_per_atom": 58, "magnetic_order": "none"}, "notes_on_the_results": {"notes": ["The plasma frequency is 11.12 eV in the ab plane and 8.80 along c, with a root mean square of 10.40. On their own k-mesh, these sums have 0.28 states per eV and atom at the Fermi level.", "The resistivity times λ is 6.44 × 10⁻¹⁶ Ω m² in the ab plane and 9.00 along c, with a harmonic mean of 7.11."]}, "run_times": {"this_property": ["r²SCAN single point with band energies, 6 runs (5 atoms, 675 k-points): from 8 s (bands at 111 k-points) to 20 s (bands at 320 k-points) on 4 vCPUs (AMD EPYC), summing to 87 s.", "r²SCAN single point with band energies, 8 runs (5 atoms, 675 k-points): from 6 s (bands at 765 k-points) to 16 s (bands at 1,372 k-points) on 16 vCPUs (AMD EPYC), summing to 81 s.", "BoltzTraP2, band interpolation and Boltzmann transport, 4 runs (5 atoms, 5 bands): from 7 s (111 irreducible k-points) to 37 s (2,236 irreducible k-points) on 4 vCPUs (AMD EPYC), summing to 65 s.", "BoltzTraP2, band interpolation and Boltzmann transport (5 atoms, 5 bands, 6,860 irreducible k-points): 3.0 min on 32 vCPUs (AMD EPYC).", "Together these used 2.1 vCPU-hours."]}}